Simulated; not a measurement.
{"reaction": "P(OiPr)3 + NH3 → P(NH2)(OiPr)2 + iPrOH", "what": "Exchange of OiPr in triisopropoxyphosphine with NH3, in the gas", "ligands": {"OiPr": "isopropoxo", "NH2": "amido"}, "about": "Each species is calculated as one uncharged molecule in vacuum, in its lowest form found, whatever its form in a real solid, liquid or vapour. Molecules are chosen to fill series, and some have never been made.", "series": ["Exchange of OiPr in M(OiPr)3 with NH3, in the gas", "Exchange of X in PX3 with NH3, in the gas"], "method": {"program": "The DFT code, in Gaussian basis sets, with all electrons and scalar relativity (X2C).", "structures": "Shapes, conformers and spins were searched with the learned potential OrbMol-v2. The lowest few of each spin were then relaxed in PBE0-D3(BJ), which also gave the harmonic vibrations. That used x2c-TZVPPall on C and H, and the energies' basis on other atoms.", "energies": "Single points on those structures, each with a search for lower electronic states, in x2c-TZVPPall (quadruple zeta from K on) with added diffuse functions, and with no counterpoise correction. Open shells are unrestricted, and so is a singlet where that lowers it. Each species has the spin that is lowest in ωB97M-V, which is the main method. ωB97M(2) is a double hybrid.", "CCSD(T)": "On restricted Hartree–Fock orbitals, in x2c-TZVPPall, plus MP2's change on going to x2c-QZVPPall with added diffuse functions. Hf to Hg instead have cc-pwCVTZ-PP and cc-pwCVQZ-PP, with core potentials. The valence is correlated, with any shells just under it, and the rest is frozen. It isn't extrapolated to a complete basis.", "thermal_terms": "An ideal gas at 1 bar, of rigid rotors with PBE0-D3(BJ)'s unscaled harmonic vibrations. The entropy of modes under about 100 cm⁻¹ is damped by Grimme's formula. Only one conformer counts, so entropies and free energies of floppy molecules are rough. All the methods share these terms, and the spin–orbit shift.", "charges_and_bond_orders": "Intrinsic charges and spin populations come from the DFT code's own form of intrinsic atomic orbitals, and bond orders are Wiberg–Mayer indices in similar orbitals.", "spin_orbit_coupling": "Only degenerate radicals' first-order lowering is counted, from their PBE0 orbitals, or for a free atom from the DFT code's built-in PBE atom."}, "check_against_measurements": "This reaction counts as unchecked, as the check had too few cases like it. On 30 measured exchange enthalpies (nearly all the mean, per ligand, of replacing all of a centre's halides, methyls or hydrides with HF or water), ωB97M-V is off by a mean of 5 kJ/mol (11%), and passes the marks that were set beforehand.", "check_of_the_search": "Of 139 random reactions that were searched again, with 2.5 times the effort and other random starts, 0 of 263 species and 2 of 32 saddles came out over 4 kJ/mol lower. The largest fall in a barrier was 41 kJ/mol (13%). The reaction enthalpies moved by a mean of 0.1 kJ/mol (0.04%). That leaves out 1 whose repeat hadn't ended.", "products_less_reactants": {"enthalpy_at_298_K_kJ_per_mol": {"ωB97M-V": 43.1, "PBE0-D3(BJ)": 38.7, "r²SCAN-D4": 43.5, "ωB97M(2)": 44.7, "CCSD(T)": 45.4}, "agreement": "The 5 values agree on its sign. They span 7 kJ/mol, or 16% of ωB97M-V's.", "its_parts_kJ_per_mol": {"ωB97M-V electronic energy": 43.8, "spin–orbit shift": 0.0, "PBE0-D3(BJ) zero-point energy": 2.5, "heating to 298 K": -3.1}, "PBE0-D3(BJ)_entropy_at_298_K_J_per_mol_K": 39, "ωB97M-V_Gibbs_energy_at_1_bar_kJ_per_mol": {"298 K": 32, "500 K": 21, "700 K": 10}, "D3(BJ)_dispersion's_part_of_PBE0's_value_kJ_per_mol": 6.3}, "barrier": {"path": "One step, in the reactant's spin, in which one molecule of the co-reactant binds to the centre, and passes a hydrogen to the leaving ligand's donor atom. No other mechanism was searched, and one may be faster. Any complex of the two reactants isn't calculated here. Where a Lewis acid meets a base such as NH3 or H2O, the barrier from their complex can be higher by 100 kJ/mol or more.", "search": "It's the lowest found in 48 tries with the learned potential OrbMol-v2, refined in PBE0-D3(BJ). It was followed downhill to both sides in PBE0-D3(BJ) too. ", "check_against_measurements": "This kind of step is unchecked, as the check had no such case. A check on 9 measured activation energies (of β-hydride elimination from alkyls of B, Al and Ga, and of the decay of SiH4, Si2H6 and GeH4) missed its marks, as only 5 gave a saddle in PBE0. With ωB97M-V added for such saddles, 9 of the same cases give one, and ωB97M-V is off by a mean of 10 kJ/mol (6.3%), and most on Si2H6, whose saddle lies under its products. Its changes between like molecules are 83% off, and too few are clear for a verdict.", "from_the_separate_reactants_to_the_saddle_without_tunnelling": {"enthalpy_at_298_K_kJ_per_mol": {"ωB97M-V": 209.6, "PBE0-D3(BJ)": 200.5, "r²SCAN-D4": 197.6, "ωB97M(2)": 213.7, "CCSD(T)": 215.2}, "agreement": "The 5 values agree on its sign. They span 18 kJ/mol, or 8% of ωB97M-V's.", "its_parts_kJ_per_mol": {"ωB97M-V electronic energy": 211.1, "spin–orbit shift": 0.0, "PBE0-D3(BJ) zero-point energy": 4.0, "heating to 298 K": -5.6}, "PBE0-D3(BJ)_entropy_at_298_K_J_per_mol_K": -167, "ωB97M-V_Gibbs_energy_at_1_bar_kJ_per_mol": {"298 K": 259, "500 K": 293, "700 K": 325}, "D3(BJ)_dispersion's_part_of_PBE0's_value_kJ_per_mol": -13.3}, "saddle_in_PBE0-D3(BJ)": {"imaginary_wavenumber_cm⁻¹": 130, "breaking": [{"bond": "N–H", "length_Å": 1.622, "order": 0.2}, {"bond": "P–O", "length_Å": 1.972, "order": 0.41}], "forming": [{"bond": "O–H", "length_Å": 1.012, "order": 0.63}, {"bond": "P–N", "length_Å": 1.894, "order": 0.67}], "moving_hydrogen's_intrinsic_charge_e": 0.38, "centre's_intrinsic_charge_e": 1.13, "atoms_Å": "P 0.000 0.000 0.000; C -3.526 -1.227 -1.199; C -2.246 -1.481 -0.436; C -2.498 -2.051 0.944; O -1.586 -0.220 -0.322; H -4.167 -0.531 -0.655; H -3.309 -0.802 -2.179; H -4.074 -2.161 -1.340; H -1.607 -2.157 -1.005; H -1.560 -2.192 1.483; H -3.003 -3.016 0.876; H -3.126 -1.372 1.526; C 0.701 -3.791 -0.057; C 1.210 -2.376 0.138; C 2.704 -2.281 -0.113; O 0.502 -1.512 -0.726; H 1.218 -4.484 0.611; H 0.873 -4.115 -1.086; H -0.368 -3.855 0.146; H 1.022 -2.071 1.181; H 2.927 -2.516 -1.157; H 3.253 -2.980 0.522; H 3.064 -1.273 0.102; C 1.537 -0.532 -3.565; C 1.786 0.439 -2.438; C 2.352 1.762 -2.903; O 0.534 0.688 -1.769; H 1.079 -1.439 -3.175; H 0.872 -0.090 -4.310; H 2.479 -0.790 -4.052; H 2.456 -0.016 -1.707; H 3.310 1.602 -3.398; H 1.677 2.242 -3.615; H 2.514 2.441 -2.063; N -0.399 1.852 0.006; H 0.385 1.615 -1.394; H -1.385 2.067 -0.075; H -0.045 2.243 0.868"}}, "rates": {"method": "Transition-state theory for this one path, with no tunnelling or recrossing, for a free precursor molecule in 100 Pa of the co-reactant. It's capped where the step or its reverse would outrun the collisions of hard spheres 5 Å across. Where the two bind by over about 90 kJ/mol, most of the precursor can be held as their complex, and reacts more slowly than this. It's the forward rate alone, in the high-pressure limit, so a small molecule at a reactor's pressure can be far slower, and a surface far faster. The rates aren't checked against measurements, and an error of 10 kJ/mol changes one 8-fold at 300 °C. The methods share their entropies, whose error can be tenfold too, and isn't in the spread.", "200 °C": {"log10_of_the_rate_per_s": {"ωB97M-V": -21.8, "PBE0-D3(BJ)": -20.8, "r²SCAN-D4": -20.5, "ωB97M(2)": -22.3, "CCSD(T)": -22.5}, "spread_across_methods_in_powers_of_ten": 1.9, "in_ωB97M-V": {"set_by": "the saddle", "ΔH_kJ_per_mol": 210, "log10_of_the_prefactor_of_exp(−ΔH/RT)_per_s": 1.4}}, "300 °C": {"log10_of_the_rate_per_s": {"ωB97M-V": -17.7, "PBE0-D3(BJ)": -16.9, "r²SCAN-D4": -16.6, "ωB97M(2)": -18.1, "CCSD(T)": -18.2}, "spread_across_methods_in_powers_of_ten": 1.6, "in_ωB97M-V": {"set_by": "the saddle", "ΔH_kJ_per_mol": 211, "log10_of_the_prefactor_of_exp(−ΔH/RT)_per_s": 1.5}}, "400 °C": {"log10_of_the_rate_per_s": {"ωB97M-V": -14.7, "PBE0-D3(BJ)": -14.0, "r²SCAN-D4": -13.8, "ωB97M(2)": -15.1, "CCSD(T)": -15.2}, "spread_across_methods_in_powers_of_ten": 1.4, "in_ωB97M-V": {"set_by": "the saddle", "ΔH_kJ_per_mol": 212, "log10_of_the_prefactor_of_exp(−ΔH/RT)_per_s": 1.7}}}, "species": [{"species": "P(OiPr)3", "name": "triisopropoxyphosphine", "formula": "C9H21O3P", "spin": "singlet", "starts_relaxed": {"by the learned potential": 48, "by DFT, until clearly higher": 2}, "in_PBE0-D3(BJ)": {"bonds_to_the_centre": [{"ligand": "OiPr", "count": 1, "distances_Å": {"P–O": 1.606}, "bond_order": 0.88, "relaxed_force_constant_N_per_m": 458, "ligand's_intrinsic_charge_e": -0.39}, {"ligand": "OiPr", "count": 1, "distances_Å": {"P–O": 1.643}, "bond_order": 0.79, "relaxed_force_constant_N_per_m": 383, "ligand's_intrinsic_charge_e": -0.43}, {"ligand": "OiPr", "count": 1, "distances_Å": {"P–O": 1.63}, "bond_order": 0.8, "relaxed_force_constant_N_per_m": 420, "ligand's_intrinsic_charge_e": -0.41}], "angles_degrees": {"O–P–O": [97, 98, 104]}, "centre's_charge_e": {"intrinsic": 1.23, "Bader": 2.3}, "dipole_moment_D": 1.73, "highest_filled_level_eV": -6.75, "orbital_gap_eV": 6.57, "zero_point_energy_kJ_per_mol": 782.0, "entropy_at_298_K_J_per_mol_K": 549, "strongest_harmonic_infrared_bands_[cm⁻¹,km/mol]": [[760, 114], [1002, 704], [1410, 96], [3052, 104], [3134, 183]], "atoms_Å": "P 0.000 0.000 0.000; C -3.381 0.044 -1.178; C -2.445 -0.968 -0.559; C -3.169 -2.022 0.245; O -1.546 -0.278 0.335; H -3.958 0.549 -0.400; H -2.819 0.791 -1.737; H -4.078 -0.451 -1.857; H -1.851 -1.447 -1.342; H -2.465 -2.741 0.666; H -3.876 -2.561 -0.388; H -3.722 -1.559 1.064; C 0.523 -3.145 1.345; C 1.385 -2.174 0.567; C 2.510 -2.856 -0.177; O 0.588 -1.481 -0.399; H 1.126 -3.693 2.072; H 0.062 -3.866 0.666; H -0.267 -2.619 1.881; H 1.805 -1.434 1.261; H 2.107 -3.574 -0.894; H 3.161 -3.390 0.518; H 3.111 -2.126 -0.722; C 1.236 -0.084 -3.340; C 0.998 0.923 -2.236; C 0.818 2.333 -2.750; O -0.188 0.559 -1.520; H 1.340 -1.085 -2.923; H 0.394 -0.082 -4.034; H 2.143 0.165 -3.896; H 1.850 0.902 -1.542; H 1.701 2.655 -3.307; H -0.046 2.381 -3.416; H 0.655 3.027 -1.925"}}, {"species": "NH3", "name": "ammonia", "formula": "H3N", "smiles": "N", "spin": "singlet"}, {"species": "P(NH2)(OiPr)2", "name": "aminodiisopropoxyphosphine", "formula": "C6H16NO2P", "spin": "singlet", "starts_relaxed": {"by the learned potential": 40, "by DFT, until clearly higher": 3}, "in_PBE0-D3(BJ)": {"bonds_to_the_centre": [{"ligand": "NH2", "count": 1, "distances_Å": {"P–N": 1.69}, "bond_order": 0.95, "relaxed_force_constant_N_per_m": 330, "ligand's_intrinsic_charge_e": -0.3}, {"ligand": "OiPr", "count": 1, "distances_Å": {"P–O": 1.65}, "bond_order": 0.79, "relaxed_force_constant_N_per_m": 383, "ligand's_intrinsic_charge_e": -0.42}, {"ligand": "OiPr", "count": 1, "distances_Å": {"P–O": 1.624}, "bond_order": 0.84, "relaxed_force_constant_N_per_m": 408, "ligand's_intrinsic_charge_e": -0.41}], "angles_degrees": {"N–P–O": [94, 105], "O–P–O": [101]}, "centre's_charge_e": {"intrinsic": 1.14, "Bader": 2.24}, "dipole_moment_D": 1.73, "highest_filled_level_eV": -6.61, "orbital_gap_eV": 6.41, "zero_point_energy_kJ_per_mol": 591.2, "entropy_at_298_K_J_per_mol_K": 477, "strongest_harmonic_infrared_bands_[cm⁻¹,km/mol]": [[446, 114], [746, 91], [1006, 227], [1017, 130], [3134, 146]], "atoms_Å": "P 0.000 0.000 0.000; N -1.104 -0.189 -1.266; H -1.279 0.619 -1.845; H -0.972 -1.022 -1.814; C 1.105 3.695 0.251; C 1.387 2.215 0.369; C 2.784 1.850 -0.085; O 0.417 1.536 -0.435; H 1.807 4.268 0.860; H 0.091 3.924 0.581; H 1.208 4.015 -0.788; H 1.253 1.909 1.414; H 3.532 2.356 0.528; H 2.947 0.774 -0.006; H 2.930 2.147 -1.126; C -1.912 2.084 2.502; C -2.053 1.160 1.314; C -3.318 0.333 1.364; O -0.923 0.275 1.308; H -0.991 2.666 2.438; H -2.755 2.777 2.550; H -1.887 1.505 3.428; H -2.040 1.755 0.395; H -4.197 0.980 1.378; H -3.376 -0.321 0.495; H -3.328 -0.282 2.266"}}, {"species": "iPrOH", "name": "isopropanol", "formula": "C3H8O", "smiles": "CC(C)O", "spin": "singlet"}], "run_times": ["search over shapes, conformers and spins, with the learned potential OrbMol-v2, 4 runs (4 to 34 atoms): 11 to 154 s each on 4 vCPUs (AMD EPYC).", "PBE0-D3(BJ) relaxations and vibrations, in the DFT code (34 atoms): 275 s on 16 vCPUs (AMD EPYC).", "single points in four functionals, with PBE0's charges and bond orders, in the DFT code, 2 runs (34 to 38 atoms): 169 to 211 s each on 16 vCPUs (AMD EPYC).", "PBE0-D3(BJ) relaxations and vibrations, in the DFT code, 2 runs (4 to 12 atoms): 7 to 21 s each on 4 vCPUs (AMD EPYC).", "single points in four functionals, with PBE0's charges and bond orders, in the DFT code, 2 runs (4 to 12 atoms): 15 to 40 s each on 4 vCPUs (AMD EPYC).", "PBE0-D3(BJ) relaxations and vibrations, in the DFT code (26 atoms): 250 s on 8 vCPUs (AMD EPYC).", "single points in four functionals, with PBE0's charges and bond orders, in the DFT code (26 atoms): 154 s on 8 vCPUs (AMD EPYC).", "CCSD(T) in a triple-zeta basis, and MP2 in a quadruple-zeta one, in the DFT code, 3 runs (26 to 38 atoms): 25 to 71 s each on one H200.", "CCSD(T) in a triple-zeta basis, and MP2 in a quadruple-zeta one, in the DFT code (4 atoms): 3 s on 4 vCPUs (AMD EPYC).", "CCSD(T) in a triple-zeta basis, and MP2 in a quadruple-zeta one, in the DFT code (12 atoms): 17 s on 8 vCPUs (AMD EPYC).", "search for the saddle point, with the learned potential OrbMol-v2 (38 atoms): 3,704 s on 4 vCPUs (AMD EPYC).", "PBE0-D3(BJ) saddle search and vibrations, in the DFT code (38 atoms): 1,249 s on 16 vCPUs (AMD EPYC)."]}